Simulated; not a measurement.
{"formula": "CuAl", "space_group": "C2/m", "property": "electron–phonon coupling and superconductivity", "method": {"name": "Harmonic phonons and their coupling to the electrons by linear response in r²SCAN, without spin–orbit coupling, and then the isotropic Eliashberg equations, with an assumed μ* of 0.13, the conventional value (arXiv:cond-mat/9604124), which we take at the phonons' root mean square energy", "program": "dft", "known_error": "In our tests on 39 superconductors it gave 0.3 to 5.5 times the measured transition temperature, and typically 1.3 times, on 20 its λ was typically 1.5 times the value inferred from experiment, and a few metals that hardly superconduct, or don't, got transitions of up to 12 K."}, "notes": ["The mesh of phonons stands for a supercell 13 Å wide. The electrons' smearing of 0.4 eV, with which the phonons were calculated, can hide a weak charge-density wave. For the sums over the Fermi surface, the phonons and their coupling were interpolated onto a much denser mesh.", "With an eighth of the points on the mesh for the Fermi surface, λ comes out within 1%. The full mesh's density of states is within 3% of the converged one. The phonons' own mesh wasn't refined. At q = (0, 0, 0.5), q = (0.5, 0.5, −0.5) and q = (1, 0, −0.5) in the reciprocal axes of the cell that is given, where a distortion would double the primitive cell, the phonons are merely interpolated, so an instability there could be missed.", "A transition temperature of zero means that none was found down to 0.1 K.", "The remaining notes are on the crystal's structure and ground state.", "A crystal with this formula and space group has been made, but this one began from another, predicted structure, and needn't have the same arrangement of atoms."], "structure": {"cell": {"a": 9.453, "b": 2.748, "c": 4.421, "beta": 114.21}, "sites": [["Cu", "4i", 0.1305, 0, 0.3019], ["Al", "4i", 0.382, 0, 0.1982]], "relaxed_in": "r²SCAN", "starting_structure": "a calculated one from the Alexandria database"}, "values": {"electron_phonon_coupling_lambda": 0.24, "lambda_by_the_element_that_moves": {"Cu": 0.14, "Al": 0.1}, "three_lowest_branches_share_of_lambda_percent": 45, "most_strongly_coupled_share_of_the_zone_that_gives_half_of_lambda_percent": 38, "superconducting_temperature_K": 0.0, "superconducting_temperature_at_other_mu_star_K": {"0.10": 0, "0.16": 0}, "superconducting_temperature_anisotropic_K": 0.0, "sommerfeld_coefficient_with_phonon_enhancement_mJ_per_K2_per_mol_of_formula_units": 1.4, "states_of_both_spins_at_fermi_level_per_eV_per_atom": 0.23, "plasma_energy_eV": 6.5, "root_mean_square_fermi_speed_1e6_m_per_s": 0.96, "coupling_weighted_logarithmic_mean_phonon_energy_meV": 19, "coupling_weighted_root_mean_square_phonon_energy_meV": 26, "lambda_times_mean_square_phonon_energy_meV2": 160, "phonon_energy_below_which_half_of_lambda_lies_meV": 18, "highest_phonon_energy_meV": 48}, "ground_state": {"method": "r²SCAN", "program": "dft", "energy_above_hull_meV_per_atom": 66, "magnetic_order": "none"}, "notes_on_the_results": {"notes": ["The remaining notes are on the crystal's structure and ground state.", "The crystal lies 66 meV per atom above another structure of this formula, a measured one (COD 9017528) in space group C2/m too but with its atoms arranged differently."]}, "run_times": {"this_property": ["r²SCAN single point (4 atoms, 160 k-points): 6 s on 4 vCPUs (Intel Xeon).", "r²SCAN relaxation, 2 runs (4 atoms): 5 s (784 k-points, 9 steps) and 18 s (4,096 k-points, 7 steps) on 16 vCPUs.", "r²SCAN DFPT electron–phonon coupling with its ground state, Boltzmann resistivity and Eliashberg equations (4 atoms, 972 k-points, 36-point q-mesh, 18,432-point fine k- and q-mesh): 12 min on 60 vCPUs (Intel Xeon).", "Together these used 13 vCPU-hours."]}}